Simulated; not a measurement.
{"subject": "Diffusion of Sc along the Σ11 (113)[1-10] symmetric tilt boundary of Cu (fcc)", "series": ["Solutes and the host's own atoms diffusing along the Σ11 (113)[1-10] symmetric tilt boundary of Cu (fcc), in which the moving element changes", "Diffusion of Sc along grain boundaries of Cu (fcc), in which the boundary changes", "Diffusion of Sc along the Σ11 (113)[1-10] symmetric tilt boundary of metals, in which the host changes"], "method": "Plane-wave PAW r²SCAN, at a cutoff of 450 eV, with no spin–orbit coupling, zero-point energy, tunnelling or entropy. The periodic cell has 176 sites and one defect, 9.8 Å from its images. Its size is fixed, as are the atoms at its second boundary, 12.0 Å away. The perfect crystal's cell has 108 sites, and meshes that are about as dense. A learned potential proposed the defect's forms and the hops between them, some of several atoms at once, within about 4.5 Å of the boundary. An optimiser of ours then relaxed on r²SCAN's forces the forms that might be lowest, and the forms and saddles of the lowest routes, aiming at 0.03 eV/Å, on 4 k-points and with a Gaussian smearing of 0.25 eV. Those runs had no spin. It passed by those of the host's hops that the potential, corrected by the case's DFT results, put about 0.3 eV or more under their route's top. Hops in which atoms pass from site to site in a ring round the cell were left out. Each relaxed hop was traced from end to end, in steps that move no atom by more than about 1 Å, so a short one may have no points but its ends and its top. No frequencies were calculated. Each energy is a single point on 30 k-points, with a search for lower electronic states, extrapolated from a smearing of 0.15 eV. There the program solves a few k-points and interpolates to the rest, and the search's trials take a coarser mesh. The other methods are such single points on r²SCAN's deciding structures, on 30 k-points, scaled to their own volume of Cu: PBEsol (360 eV, lengths × 0.9964) and RPBE (360 eV, lengths × 1.0269). Lengths, charges and moments are r²SCAN's. A route is a chain of hops that carries Sc on without end, at least partly along the named direction, and its migration barrier is its highest point over that defect's lowest form. A guest and its vacancy or extra atom travel together, within about half the cell's width, so routes on which they part are left out. Each activation energy counts from the lowest state in its own cell, so where the boundary binds the mover it can have a higher one than the crystal and still carry more. An activation energy adds the cost of forming that defect from the lowest state of Sc in the same cell, with the host's atoms taken from or given to the perfect crystal.", "known_errors": "In random cases without a gap, a second search, twice as hard and on another potential, changed the easiest direction's value by 0.03 eV on average (2% of the mean value), and by over 0.1 eV in 4 of 32, and the other direction's by 0.02 eV on average (1% of the mean value), and by over 0.1 eV in 3 of 32. In tests, mostly of metals' grain boundaries, a new search in a cell of about twice the area changed the easiest direction's value by 0.15 eV on average (8% of the mean value), and by over 0.1 eV in 7 of 12, and the other direction's by 0.13 eV on average (6% of the mean value), and by over 0.1 eV in 3 of 11. One ordered boundary or interface at 0 K isn't a real one, which is more disordered and has many routes.", "lab_check": "This sort missed its lab check, of activation energies in metals. Differences between guests in one metal were off by 0.41 eV, or 148% of their measured size. Differences between metals' self-diffusion were off by 0.50 eV, or 54% of their measured size. Most guests' measurements are of the triple product, which includes segregation, and were compared with the route's top over the guest in the perfect crystal. The median of three of our higher-energy boundaries stood for a polycrystal. Each was taken in its easiest direction, though a real polycrystal needs the harder ones too.", "clean_boundary": {"method": "r²SCAN", "crystal": "fcc", "sigma": 11, "disorientation_deg": 50.48, "energy_J_m2": 0.348, "excess_volume_A": 0.14, "work_of_separation_J_m2": 3.36, "roomiest_hole_radius_A": 1.92, "roomiest_hole_radius_in_the_bulk_A": 1.79, "repeat_in_coincidence_cells": 1, "found_by": "A search of 2,376 trials on interatomic potentials, ranked by the learned PET-MAD, varied the grains' slide, the boundary's number of atoms and its repeat, at the crystal's composition. r²SCAN relaxed the lowest candidates, and this is the lowest of those that ended soundly, or the simplest that ties with it."}, "in_the_perfect_crystal": [{"defect": "Sc on a site", "searched": {"PET-MAD": {"starts": 5, "forms": 1}, "r²SCAN": {"forms": 1}}, "forms": [{"form": "A", "Sc": {"neighbours_A": {"Cu": [2.61, 2.61, 2.61, 2.61, 2.62, 2.62, 2.62, 2.62, 2.62, 2.62, 2.62, 2.62]}, "next_atom_beyond_those_A": 3.56, "Voronoi_volume_A3": 12.7, "from_the_nearest_Cu_site_A": 0.0, "Bader_charge_e": 1.51}, "over_the_lowest_form_eV": {"r²SCAN": 0.0}}], "lowest_form_over_the_lowest_state_of_Sc_here_eV": {"r²SCAN": 0.0, "PBEsol": 0.0, "RPBE": 0.0}}, {"defect": "Sc in place of Cu, with one Cu vacancy", "searched": {"PET-MAD": {"starts": 20, "forms": 6, "paths": 9}, "r²SCAN": {"forms": 2, "paths": 2}}, "forms": [{"form": "A", "Sc": {"neighbours_A": {"Cu": [2.54, 2.55, 2.55, 2.55, 2.62, 2.62, 2.74, 2.74, 2.74, 2.74, 2.85]}, "next_atom_beyond_those_A": 3.24, "Voronoi_volume_A3": 14.4, "from_the_nearest_Cu_site_A": 0.36, "Bader_charge_e": 1.55}, "emptiest_Cu_site_before_it_was_emptied": {"neighbours_A": {"Cu": [2.53, 2.53, 2.53, 2.53, 2.53, 2.53, 2.53, 2.53, 2.53, 2.53, 2.53, 2.53]}, "next_atom_beyond_those_A": 3.58, "Voronoi_volume_A3": 11.4}, "nearest_atom_to_that_site_now_A": 2.17, "Sc_to_that_A": 2.17, "over_the_lowest_form_eV": {"r²SCAN": 0.0}}, {"form": "B", "Sc": {"neighbours_A": {"Cu": [2.6, 2.61, 2.61, 2.61, 2.61, 2.62, 2.62, 2.62, 2.62, 2.62, 2.63, 2.63]}, "next_atom_beyond_those_A": 3.54, "Voronoi_volume_A3": 12.7, "from_the_nearest_Cu_site_A": 0.02, "Bader_charge_e": 1.51}, "emptiest_Cu_site_before_it_was_emptied": {"neighbours_A": {"Cu": [2.53, 2.53, 2.53, 2.53, 2.53, 2.53, 2.53, 2.53, 2.53, 2.53, 2.53, 2.53]}, "next_atom_beyond_those_A": 3.58, "Voronoi_volume_A3": 11.4}, "nearest_atom_to_that_site_now_A": 2.43, "Sc_to_that_A": 4.36, "over_the_lowest_form_eV": {"r²SCAN": 0.23}}], "lowest_form_over_the_lowest_state_of_Sc_here_eV": {"r²SCAN": 0.9, "PBEsol": 1.0, "RPBE": 0.81}, "main_hops": [{"hop": 1, "between_forms": ["A", "A"], "atoms_that_move_A": [["Sc", 1.8]], "Sc_at_the_top": {"neighbours_A": {"Cu": [2.46, 2.46, 2.46, 2.47, 2.8, 2.8, 2.8, 2.8]}, "next_atom_beyond_those_A": 3.28, "Voronoi_volume_A3": 15.5, "Bader_charge_e": 1.57}, "top_over_its_two_ends_eV": {"r²SCAN": [0.23, 0.23]}, "top_over_the_lowest_form_eV": {"r²SCAN": 0.23}}, {"hop": 2, "between_forms": ["A", "B"], "atoms_that_move_A": [["Cu", 2.41]], "Cu_at_the_top": {"neighbours_A": {"Cu": [2.33, 2.34, 2.34, 2.35]}, "next_atom_beyond_those_A": 2.7, "Voronoi_volume_A3": 14.4, "Bader_charge_e": 0.0}, "top_over_its_two_ends_eV": {"r²SCAN": [0.73, 0.5]}, "top_over_the_lowest_form_eV": {"r²SCAN": 0.73}}], "lowest_route_in_any_direction": {"hops_in_a_repeat": 7, "repeat_A": 2.53, "highest_hop": 2, "migration_barrier_eV": {"r²SCAN": 0.73, "PBEsol": 0.74, "RPBE": 0.61}}}, {"defect": "Sc as an interstitial, or on a site beside an interstitial Cu atom", "not_calculated": "The learned potential put this defect's forms, and any routes that it found, over 1 eV above another's."}], "at_the_boundary": [{"defect": "Sc on a site", "searched": {"PET-MAD": {"starts": 21, "forms": 5}, "r²SCAN": {"forms": 3}}, "forms": [{"form": "A", "Sc": {"height_A": 0.0, "neighbours_A": {"Cu": [2.61, 2.61, 2.61, 2.62, 2.64, 2.65, 2.65, 2.65, 2.72, 2.73, 2.73, 2.73]}, "next_atom_beyond_those_A": 3.5, "Voronoi_volume_A3": 13.5, "from_the_nearest_Cu_site_A": 0.11, "Bader_charge_e": 1.54}, "over_the_lowest_form_eV": {"r²SCAN": 0.0}}], "lowest_form_over_the_lowest_state_of_Sc_here_eV": {"r²SCAN": 0.0, "PBEsol": 0.0, "RPBE": 0.0}}, {"defect": "Sc in place of Cu, with one Cu vacancy", "searched": {"PET-MAD": {"starts": 142, "forms": 109, "paths": 313}, "r²SCAN": {"forms": 14, "paths": 13, "further_tops_looked_at": 4}}, "forms": [{"form": "A", "Sc": {"height_A": 0.0, "neighbours_A": {"Cu": [2.49, 2.63, 2.63, 2.81, 2.81, 2.82, 2.82, 3.03, 3.03, 3.03, 3.04, 3.19, 3.19]}, "next_atom_beyond_those_A": 3.25, "Voronoi_volume_A3": 16.3, "from_the_nearest_Cu_site_A": 1.2, "Bader_charge_e": 1.63}, "emptiest_Cu_site_before_it_was_emptied": {"height_A": 1.19, "neighbours_A": {"Cu": [2.39, 2.49, 2.51, 2.51, 2.51, 2.51, 2.53, 2.53, 2.57, 2.59, 2.59]}, "next_atom_beyond_those_A": 3.48, "Voronoi_volume_A3": 11.8}, "nearest_atom_to_that_site_now_A": 1.2, "Sc_to_that_A": 1.2, "over_the_lowest_form_eV": {"r²SCAN": 0.0}}, {"form": "B", "Sc": {"height_A": 1.1, "neighbours_A": {"Cu": [2.5, 2.51, 2.54, 2.58, 2.66, 2.67, 2.85, 2.87, 2.89, 2.91, 3.01, 3.12, 3.13]}, "next_atom_beyond_those_A": 3.67, "Voronoi_volume_A3": 15.0, "from_the_nearest_Cu_site_A": 0.59, "Bader_charge_e": 1.56}, "emptiest_Cu_site_before_it_was_emptied": {"height_A": 1.19, "neighbours_A": {"Cu": [2.39, 2.49, 2.51, 2.51, 2.51, 2.51, 2.53, 2.53, 2.57, 2.59, 2.59]}, "next_atom_beyond_those_A": 3.48, "Voronoi_volume_A3": 11.8}, "nearest_atom_to_that_site_now_A": 1.95, "Sc_to_that_A": 1.95, "over_the_lowest_form_eV": {"r²SCAN": 0.8}}, {"form": "C", "Sc": {"height_A": 1.49, "neighbours_A": {"Cu": [2.43, 2.62, 2.62, 2.73, 2.73, 2.94, 2.95, 2.97, 2.98, 3.02, 3.09, 3.1]}, "next_atom_beyond_those_A": 3.23, "Voronoi_volume_A3": 16.1, "from_the_nearest_Cu_site_A": 1.43, "Bader_charge_e": 1.61}, "emptiest_Cu_site_before_it_was_emptied": {"height_A": 2.2, "neighbours_A": {"Cu": [2.49, 2.51, 2.51, 2.53, 2.53, 2.54, 2.54, 2.54, 2.54, 2.55, 2.57, 2.57]}, "next_atom_beyond_those_A": 3.55, "Voronoi_volume_A3": 11.5}, "nearest_atom_to_that_site_now_A": 1.44, "Sc_to_that_A": 1.44, "host_atoms_well_off_their_sites": 3, "over_the_lowest_form_eV": {"r²SCAN": 0.84}}, {"form": "D", "Sc": {"height_A": 0.27, "neighbours_A": {"Cu": [2.56, 2.56, 2.61, 2.62, 2.66, 2.72, 2.75, 2.75, 2.79, 2.84, 2.88, 3.08]}, "next_atom_beyond_those_A": 3.43, "Voronoi_volume_A3": 15.1, "from_the_nearest_Cu_site_A": 0.38, "Bader_charge_e": 1.57}, "emptiest_Cu_site_before_it_was_emptied": {"height_A": 2.2, "neighbours_A": {"Cu": [2.49, 2.51, 2.51, 2.53, 2.53, 2.54, 2.54, 2.54, 2.54, 2.55, 2.57, 2.57]}, "next_atom_beyond_those_A": 3.55, "Voronoi_volume_A3": 11.5}, "nearest_atom_to_that_site_now_A": 2.21, "Sc_to_that_A": 2.21, "over_the_lowest_form_eV": {"r²SCAN": 0.94}}, {"form": "E", "Sc": {"height_A": 0.01, "neighbours_A": {"Cu": [2.6, 2.61, 2.61, 2.63, 2.63, 2.63, 2.64, 2.65, 2.72, 2.72, 2.73, 2.73]}, "next_atom_beyond_those_A": 3.43, "Voronoi_volume_A3": 13.4, "from_the_nearest_Cu_site_A": 0.1, "Bader_charge_e": 1.54}, "emptiest_Cu_site_before_it_was_emptied": {"height_A": 1.19, "neighbours_A": {"Cu": [2.39, 2.49, 2.51, 2.51, 2.51, 2.51, 2.53, 2.53, 2.57, 2.59, 2.59]}, "next_atom_beyond_those_A": 3.48, "Voronoi_volume_A3": 11.8}, "nearest_atom_to_that_site_now_A": 2.16, "Sc_to_that_A": 3.55, "over_the_lowest_form_eV": {"r²SCAN": 1.04}}, {"form": "F", "Sc": {"height_A": 1.07, "neighbours_A": {"Cu": [2.46, 2.59, 2.6, 2.63, 2.64, 2.64, 2.65, 2.65, 2.67, 2.68, 2.72]}, "next_atom_beyond_those_A": 3.18, "Voronoi_volume_A3": 13.3, "from_the_nearest_Cu_site_A": 0.18, "Bader_charge_e": 1.52}, "emptiest_Cu_site_before_it_was_emptied": {"height_A": 1.19, "neighbours_A": {"Cu": [2.39, 2.49, 2.51, 2.51, 2.51, 2.51, 2.53, 2.53, 2.57, 2.59, 2.59]}, "next_atom_beyond_those_A": 3.48, "Voronoi_volume_A3": 11.8}, "nearest_atom_to_that_site_now_A": 2.21, "Sc_to_that_A": 3.48, "over_the_lowest_form_eV": {"r²SCAN": 1.25}}, {"form": "G", "Sc": {"height_A": 1.07, "neighbours_A": {"Cu": [2.47, 2.63, 2.63, 2.65, 2.65, 2.65, 2.67, 2.67, 2.67, 2.69, 2.71]}, "next_atom_beyond_those_A": 3.25, "Voronoi_volume_A3": 13.6, "from_the_nearest_Cu_site_A": 0.17, "Bader_charge_e": 1.54}, "emptiest_Cu_site_before_it_was_emptied": {"height_A": 2.2, "neighbours_A": {"Cu": [2.49, 2.51, 2.51, 2.53, 2.53, 2.54, 2.54, 2.54, 2.54, 2.55, 2.57, 2.57]}, "next_atom_beyond_those_A": 3.55, "Voronoi_volume_A3": 11.5}, "nearest_atom_to_that_site_now_A": 2.29, "Sc_to_that_A": 4.29, "over_the_lowest_form_eV": {"r²SCAN": 1.25}}], "lowest_form_over_the_lowest_state_of_Sc_here_eV": {"r²SCAN": 0.01, "PBEsol": 0.09, "RPBE": 0.06}, "main_hops": [{"hop": 1, "between_forms": ["A", "F"], "atoms_that_move_A": [["Cu", 2.38], ["Sc", 1.08]], "Sc_at_the_top": {"height_A": 1.01, "neighbours_A": {"Cu": [2.47, 2.57, 2.6, 2.62, 2.64, 2.65, 2.67, 2.69, 2.7, 2.73, 2.76, 3.01]}, "next_atom_beyond_those_A": 3.31, "Voronoi_volume_A3": 13.4, "Bader_charge_e": 1.53}, "top_over_its_two_ends_eV": {"r²SCAN": [1.32, 0.08]}, "top_over_the_lowest_form_eV": {"r²SCAN": 1.32}}, {"hop": 2, "between_forms": ["F", "B"], "atoms_that_move_A": [["Cu", 2.1]], "Cu_at_the_top": {"height_A": 0.28, "neighbours_A": {"Cu": [2.37, 2.44, 2.5, 2.54, 2.83, 2.85, 2.88, 2.92], "Sc": [2.76]}, "next_atom_beyond_those_A": 3.03, "Voronoi_volume_A3": 15.3, "Bader_charge_e": -0.01}, "top_over_its_two_ends_eV": {"r²SCAN": [0.14, 0.59]}, "top_over_the_lowest_form_eV": {"r²SCAN": 1.39}}, {"hop": 3, "between_forms": ["one that isn't listed", "one that isn't listed"], "atoms_that_move_A": [["Cu", 2.28]], "Cu_at_the_top": {"height_A": 0.02, "neighbours_A": {"Cu": [2.36, 2.37, 2.48, 2.51, 2.51, 2.54, 2.67, 2.74], "Sc": [2.88]}, "next_atom_beyond_those_A": 3.13, "Voronoi_volume_A3": 14.2, "Bader_charge_e": -0.05}, "top_over_the_lowest_form_eV": {"r²SCAN": 1.49}}, {"hop": 4, "between_forms": ["C", "G"], "atoms_that_move_A": [["Cu", 2.34], ["Sc", 1.36], ["Cu", 1.22], ["Cu", 1.2], ["Cu", 1.16]], "Sc_at_the_top": {"height_A": 1.17, "neighbours_A": {"Cu": [2.53, 2.56, 2.61, 2.68, 2.69, 2.7, 2.72, 2.75, 2.75, 2.8, 2.99, 3.02, 3.07]}, "next_atom_beyond_those_A": 3.23, "Voronoi_volume_A3": 14.1, "Bader_charge_e": 1.56}, "top_over_its_two_ends_eV": {"r²SCAN": [0.71, 0.3]}, "top_over_the_lowest_form_eV": {"r²SCAN": 1.55}}, {"hop": 5, "between_forms": ["one that isn't listed", "one that isn't listed"], "atoms_that_move_A": [["Cu", 2.37]], "Cu_at_the_top": {"height_A": 1.64, "neighbours_A": {"Cu": [2.34, 2.35, 2.37, 2.38, 2.61, 2.61, 2.69, 2.71, 2.82]}, "next_atom_beyond_those_A": 3.25, "Voronoi_volume_A3": 13.9, "Bader_charge_e": 0.06}, "top_over_the_lowest_form_eV": {"r²SCAN": 1.57}}, {"hop": 6, "between_forms": ["E", "D"], "atoms_that_move_A": [["Cu", 2.29]], "Cu_at_the_top": {"height_A": 1.79, "neighbours_A": {"Cu": [2.31, 2.34, 2.39, 2.43, 2.64, 2.78], "Sc": [2.69]}, "next_atom_beyond_those_A": 2.91, "Voronoi_volume_A3": 14.5, "Bader_charge_e": -0.06}, "top_over_its_two_ends_eV": {"r²SCAN": [0.55, 0.65]}, "top_over_the_lowest_form_eV": {"r²SCAN": 1.59}}], "lowest_route_along_[1-10]": {"hops_in_a_repeat": 5, "repeat_A": {"[1-10]": 2.53, "[33-2]": 0.0}, "highest_hop": 2, "migration_barrier_eV": {"r²SCAN": 1.39, "PBEsol": 1.39, "RPBE": 1.15}}, "lowest_route_along_[33-2]": {"highest_hop": 6, "migration_barrier_eV": {"r²SCAN": 1.59, "PBEsol": 1.6, "RPBE": 1.3}}}, {"defect": "Sc as an interstitial, or on a site beside an interstitial Cu atom", "not_calculated": "The learned potential put this defect's forms, and any routes that it found, over 1 eV above another's."}], "result": {"in the perfect crystal": {"carried_in_r²SCAN_by": "Sc in place of Cu, with one Cu vacancy", "activation_energy_eV": {"r²SCAN": 1.62, "PBEsol": 1.74, "RPBE": 1.42}}, "along [1-10]": {"carried_in_r²SCAN_by": "Sc in place of Cu, with one Cu vacancy", "activation_energy_eV": {"r²SCAN": 1.4, "PBEsol": 1.48, "RPBE": 1.21}}, "along [33-2]": {"carried_in_r²SCAN_by": "Sc in place of Cu, with one Cu vacancy", "activation_energy_eV": {"r²SCAN": 1.6, "PBEsol": 1.69, "RPBE": 1.36}}, "segregation_energy_eV_negative_if_bound": {"r²SCAN": -0.35, "PBEsol": -0.36, "RPBE": -0.3}, "easiest_top_over_the_lowest_state_in_the_perfect_crystal_eV": {"r²SCAN": 1.05, "PBEsol": 1.13, "RPBE": 0.91}, "easiest_direction_less_the_perfect_crystal_eV": {"r²SCAN": -0.22, "PBEsol": -0.25, "RPBE": -0.21}, "agreement": "The methods agree on the sign. In r²SCAN, PBEsol and RPBE the activation energy is lower along the boundary. They span 0.04 eV, or 16% of the largest.", "with_the_segregation_energy_counted": {"about": "That difference plus the segregation energy is the change in the activation energy of the flux of Sc, while it's dilute and in equilibrium with the perfect crystal. A strongly bound one soon fills its sites, and then gains less.", "easiest_direction_less_the_perfect_crystal_eV": {"r²SCAN": -0.58, "PBEsol": -0.61, "RPBE": -0.51}, "agreement": "The methods agree on the sign. In r²SCAN, PBEsol and RPBE that flux has a lower activation energy along the boundary. They span 0.10 eV, or 16% of the largest."}, "log10_rates": {"about": "The common logarithm of (kT/h) exp(−E/kT), per second, with that activation energy as E. The prefactor is assumed, and entropies and correlation are left out, so it may be off by a few powers of ten.", "at_100_C": {"easiest direction": {"r²SCAN": -6.0, "PBEsol": -7.1, "RPBE": -3.5, "spread": 3.6}, "perfect crystal": {"r²SCAN": -9.0, "PBEsol": -10.6, "RPBE": -6.3, "spread": 4.3}}, "at_400_C": {"easiest direction": {"r²SCAN": 2.7, "PBEsol": 2.1, "RPBE": 4.1, "spread": 2.0}, "perfect crystal": {"r²SCAN": 1.0, "PBEsol": 0.1, "RPBE": 2.5, "spread": 2.4}}}}, "structures": {"of": "Sc in place of Cu, with one Cu vacancy, at the boundary, relaxed in r²SCAN", "cell_A": [[5.0567, -8.3857, 0.0], [5.0567, 8.3857, 0.0], [0.0, 0.0, 24.0057]], "boundary_at_z_A": 12.0, "symbols": "Cu Cu Cu Cu Cu Cu Cu Cu Cu Cu Cu Cu Cu Cu Cu Cu Cu Cu Cu Cu Cu Cu Cu Cu Cu Cu Cu Cu Cu Cu Cu Cu Cu Cu Cu Cu Cu Cu Cu Cu Cu Cu Cu Cu Cu Cu Cu Cu Cu Cu Cu Cu Cu Cu Cu Cu Cu Cu Cu Cu Cu Cu Cu Cu Cu Cu Cu Cu Cu Cu Cu Cu Cu Cu Cu Cu Cu Cu Cu Cu Cu Cu Cu Cu Cu Cu Cu Cu Cu Cu Cu Cu Cu Cu Cu Cu Cu Cu Cu Cu Cu Cu Cu Cu Cu Cu Cu Cu Cu Cu Cu Cu Cu Cu Cu Cu Cu Cu Cu Cu Cu Cu Cu Cu Cu Cu Cu Cu Cu Cu Cu Cu Cu Cu Cu Cu Cu Cu Cu Cu Cu Cu Cu Cu Cu Cu Cu Cu Cu Cu Cu Cu Cu Cu Cu Cu Cu Cu Cu Cu Cu Cu Cu Cu Cu Cu Cu Cu Cu Cu Cu Cu Cu Cu Sc", "lowest_form_A": [[3.16, 2.12, 0.0], [1.9, 0.2, 1.2], [1.9, 0.2, 22.81], [5.69, 2.12, 0.0], [4.42, 0.2, 1.2], [4.42, 0.2, 22.81], [6.95, 6.31, 0.0], [5.69, 4.39, 1.2], [5.69, 4.39, 22.81], [6.95, -2.08, 0.0], [5.69, -4.0, 1.2], [5.69, -4.0, 22.81], [8.22, 2.12, 0.0], [6.95, 0.2, 1.2], [6.95, 0.2, 22.81], [9.48, 6.31, 0.0], [8.22, 4.39, 1.2], [8.22, 4.39, 22.81], [9.48, -2.08, 0.0], [8.22, -4.0, 1.2], [8.22, -4.0, 22.81], [10.75, 2.12, 0.0], [9.48, 0.2, 1.2], [9.48, 0.2, 22.81], [1.9, 2.47, 2.21], [0.64, 0.57, 3.33], [3.16, 2.85, 4.39], [1.9, 0.95, 5.48], [1.91, 3.25, 6.56], [0.66, 1.34, 7.65], [3.15, 3.63, 8.74], [1.92, 1.76, 9.88], [0.54, 1.9, 12.0], [0.67, 5.88, 14.15], [1.92, 1.76, 14.12], [3.16, 3.63, 15.26], [0.66, 1.34, 16.36], [1.91, 3.25, 17.45], [1.9, 0.95, 18.52], [3.16, 2.85, 19.62], [0.64, 0.57, 20.67], [1.9, 2.47, 21.8], [4.42, 2.47, 2.21], [3.16, 0.57, 3.33], [5.69, 2.85, 4.38], [4.43, 0.95, 5.48], [4.43, 3.23, 6.55], [3.16, 1.34, 7.65], [5.7, 3.61, 8.67], [4.43, 1.71, 9.77], [4.46, 3.94, 10.81], [3.3, 1.89, 12.0], [4.46, 3.94, 13.2], [4.43, 1.71, 14.24], [5.71, 3.61, 15.34], [3.16, 1.34, 16.36], [4.42, 3.23, 17.46], [4.43, 0.95, 18.52], [5.69, 2.85, 19.63], [3.16, 0.57, 20.67], [4.42, 2.47, 21.8], [5.69, 6.66, 2.21], [4.43, 4.76, 3.33], [6.96, 7.04, 4.38], [5.69, 5.14, 5.48], [5.7, 7.42, 6.53], [4.42, 5.52, 7.64], [6.97, 7.8, 8.67], [5.7, 5.88, 9.79], [5.72, 8.13, 10.79], [4.42, 6.22, 12.0], [5.72, 8.13, 13.21], [5.7, 5.88, 14.21], [6.97, 7.8, 15.34], [4.42, 5.52, 16.36], [5.7, 7.42, 17.47], [5.69, 5.14, 18.52], [6.96, 7.04, 19.63], [4.43, 4.76, 20.68], [5.69, 6.66, 21.8], [5.69, -1.72, 2.2], [4.43, -3.63, 3.33], [6.96, -1.34, 4.38], [5.7, -3.24, 5.48], [5.7, -0.96, 6.53], [4.45, -2.87, 7.64], [6.97, -0.59, 8.7], [5.73, -2.5, 9.86], [5.66, -0.14, 10.79], [4.47, -2.16, 12.0], [5.66, -0.14, 13.22], [6.97, -0.59, 15.31], [4.45, -2.87, 16.36], [5.7, -0.96, 17.47], [5.7, -3.24, 18.53], [6.96, -1.34, 19.63], [4.43, -3.63, 20.68], [5.69, -1.72, 21.8], [6.95, 2.47, 2.21], [5.69, 0.57, 3.33], [8.23, 2.85, 4.38], [6.96, 0.94, 5.47], [6.96, 3.22, 6.53], [5.7, 1.32, 7.63], [8.24, 3.61, 8.67], [6.97, 1.72, 9.78], [6.97, 3.98, 10.8], [5.75, 2.08, 12.0], [6.98, 3.98, 13.2], [6.97, 1.72, 14.22], [8.24, 3.61, 15.34], [5.7, 1.32, 16.38], [6.96, 3.23, 17.48], [6.96, 0.94, 18.53], [8.23, 2.85, 19.63], [5.69, 0.57, 20.68], [6.95, 2.47, 21.8], [8.22, 6.66, 2.21], [6.96, 4.76, 3.33], [9.49, 7.04, 4.38], [8.23, 5.14, 5.48], [8.23, 7.42, 6.53], [6.97, 5.52, 7.63], [9.49, 7.8, 8.67], [8.24, 5.88, 9.79], [8.22, 8.13, 10.8], [6.98, 6.23, 12.0], [8.22, 8.13, 13.21], [8.24, 5.88, 14.21], [9.49, 7.8, 15.34], [6.97, 5.52, 16.38], [8.23, 7.42, 17.48], [8.23, 5.14, 18.52], [9.49, 7.04, 19.63], [6.96, 4.76, 20.67], [8.22, 6.66, 21.8], [8.22, -1.72, 2.2], [6.96, -3.62, 3.33], [9.49, -1.34, 4.38], [8.22, -3.24, 5.48], [8.22, -0.97, 6.53], [6.97, -2.86, 7.66], [9.5, -0.59, 8.67], [8.21, -2.5, 9.86], [8.29, -0.15, 10.79], [6.97, -1.76, 12.0], [8.29, -0.15, 13.22], [8.21, -2.51, 14.15], [9.5, -0.59, 15.34], [6.97, -2.86, 16.35], [8.22, -0.97, 17.47], [8.22, -3.24, 18.53], [9.49, -1.34, 19.63], [6.96, -3.62, 20.68], [8.22, -1.72, 21.8], [9.48, 2.47, 2.21], [8.22, 0.57, 3.33], [10.75, 2.85, 4.39], [9.49, 0.95, 5.48], [9.5, 3.23, 6.55], [8.23, 1.32, 7.63], [10.79, 3.63, 8.74], [9.52, 1.71, 9.77], [9.49, 3.95, 10.81], [8.21, 2.08, 12.0], [9.49, 3.95, 13.2], [9.52, 1.71, 14.24], [10.79, 3.63, 15.27], [8.23, 1.32, 16.38], [9.5, 3.23, 17.46], [9.49, 0.95, 18.53], [10.75, 2.85, 19.62], [8.22, 0.57, 20.68], [9.48, 2.47, 21.8], [1.92, 4.14, 12.0]], "top_of_the_easiest_route_A": [[3.16, 2.12, 0.0], [1.9, 0.2, 1.2], [1.9, 0.2, 22.81], [5.69, 2.12, 0.0], [4.42, 0.2, 1.2], [4.42, 0.2, 22.81], [6.95, 6.31, 0.0], [5.69, 4.39, 1.2], [5.69, 4.39, 22.81], [6.95, -2.08, 0.0], [5.69, -4.0, 1.2], [5.69, -4.0, 22.81], [8.22, 2.12, 0.0], [6.95, 0.2, 1.2], [6.95, 0.2, 22.81], [9.48, 6.31, 0.0], [8.22, 4.39, 1.2], [8.22, 4.39, 22.81], [9.48, -2.08, 0.0], [8.22, -4.0, 1.2], [8.22, -4.0, 22.81], [10.75, 2.12, 0.0], [9.48, 0.2, 1.2], [9.48, 0.2, 22.81], [1.89, 2.48, 2.2], [0.63, 0.58, 3.32], [3.16, 2.86, 4.37], [1.9, 0.96, 5.46], [1.89, 3.26, 6.51], [0.63, 1.35, 7.6], [3.18, 3.64, 8.63], [1.91, 1.66, 9.75], [0.63, 1.97, 12.04], [2.12, 3.94, 13.35], [1.95, 1.67, 14.25], [3.26, 3.6, 15.4], [0.67, 1.31, 16.4], [1.93, 3.21, 17.49], [1.93, 0.93, 18.55], [3.19, 2.84, 19.64], [0.65, 0.56, 20.68], [1.9, 2.47, 21.8], [4.42, 2.47, 2.2], [3.16, 0.58, 3.32], [5.69, 2.86, 4.36], [4.42, 0.96, 5.47], [4.43, 3.25, 6.5], [3.16, 1.36, 7.62], [5.65, 3.65, 8.69], [4.41, 1.85, 9.89], [4.54, 4.07, 11.72], [3.2, 1.94, 12.07], [4.46, 1.76, 14.2], [5.74, 3.61, 15.31], [3.2, 1.31, 16.39], [4.48, 3.22, 17.5], [4.46, 0.94, 18.54], [5.72, 2.84, 19.64], [3.18, 0.56, 20.68], [4.43, 2.47, 21.8], [5.68, 6.67, 2.2], [4.42, 4.77, 3.32], [6.95, 7.06, 4.37], [5.68, 5.16, 5.46], [5.68, 7.44, 6.51], [4.42, 5.56, 7.62], [6.94, 7.78, 8.65], [5.64, 5.87, 9.84], [5.71, 8.17, 10.8], [4.42, 6.42, 12.02], [5.76, 8.14, 13.22], [5.72, 5.85, 14.18], [7.0, 7.77, 15.34], [4.48, 5.52, 16.37], [5.73, 7.41, 17.49], [5.72, 5.13, 18.54], [6.98, 7.03, 19.64], [4.44, 4.76, 20.68], [5.7, 6.66, 21.8], [5.68, -1.72, 2.2], [4.42, -3.61, 3.33], [6.94, -1.33, 4.38], [5.68, -3.22, 5.48], [5.68, -0.94, 6.54], [4.4, -2.83, 7.62], [6.95, -0.54, 8.68], [5.63, -2.41, 9.76], [5.67, -0.18, 10.81], [4.47, -2.14, 11.99], [5.71, -0.2, 13.23], [5.76, -2.5, 14.2], [7.0, -0.59, 15.34], [4.47, -2.87, 16.36], [5.72, -0.97, 17.47], [5.72, -3.25, 18.53], [6.98, -1.35, 19.63], [4.44, -3.63, 20.68], [5.7, -1.72, 21.8], [6.95, 2.47, 2.19], [5.68, 0.58, 3.33], [8.2, 2.86, 4.36], [6.94, 0.96, 5.48], [6.94, 3.24, 6.52], [5.67, 1.37, 7.65], [8.18, 3.63, 8.65], [6.95, 1.73, 9.79], [6.86, 3.96, 10.8], [5.77, 1.99, 12.04], [6.99, 3.96, 13.18], [6.99, 1.71, 14.23], [8.27, 3.6, 15.31], [5.72, 1.33, 16.37], [6.99, 3.22, 17.47], [6.98, 0.94, 18.53], [8.24, 2.84, 19.63], [5.7, 0.56, 20.68], [6.96, 2.47, 21.8], [8.22, 6.67, 2.2], [6.95, 4.77, 3.32], [9.48, 7.06, 4.38], [8.2, 5.16, 5.47], [8.21, 7.45, 6.52], [6.92, 5.53, 7.62], [9.45, 7.88, 8.67], [8.17, 5.91, 9.78], [8.22, 8.16, 10.81], [6.97, 6.22, 12.0], [8.27, 8.12, 13.22], [8.27, 5.85, 14.19], [9.52, 7.79, 15.33], [7.0, 5.5, 16.37], [8.25, 7.41, 17.48], [8.25, 5.13, 18.53], [9.51, 7.03, 19.64], [6.97, 4.76, 20.68], [8.23, 6.66, 21.81], [8.21, -1.72, 2.2], [6.95, -3.62, 3.32], [9.47, -1.33, 4.37], [8.21, -3.22, 5.47], [8.21, -0.94, 6.53], [6.95, -2.84, 7.65], [9.5, -0.54, 8.66], [8.25, -2.41, 9.8], [8.22, -0.14, 10.81], [6.99, -2.0, 12.04], [8.27, -0.15, 13.23], [8.3, -2.49, 14.2], [9.53, -0.6, 15.33], [7.01, -2.88, 16.37], [8.26, -0.97, 17.48], [8.25, -3.25, 18.54], [9.5, -1.35, 19.64], [6.97, -3.63, 20.68], [8.22, -1.72, 21.8], [9.48, 2.47, 2.2], [8.21, 0.57, 3.32], [10.74, 2.86, 4.36], [9.47, 0.96, 5.46], [9.46, 3.25, 6.5], [8.22, 1.35, 7.62], [10.7, 3.63, 8.62], [9.51, 1.74, 9.8], [9.35, 4.0, 10.78], [8.25, 2.09, 12.02], [9.64, 3.96, 13.17], [9.54, 1.71, 14.24], [10.81, 3.59, 15.35], [8.26, 1.32, 16.38], [9.51, 3.22, 17.47], [9.51, 0.94, 18.54], [10.76, 2.84, 19.63], [8.23, 0.56, 20.68], [9.49, 2.47, 21.8], [1.9, 4.0, 10.9]]}, "run_times": ["search for forms and paths on the learned potential PET-MAD, 13 runs (107 to 176 atoms): 2 to 2,975 s each on 8 vCPUs (AMD EPYC, Intel Xeon).", "search for forms and paths on the learned potential PET-MAD, 2 runs (175 to 177 atoms): 1,374 to 4,429 s each on 16 vCPUs (AMD EPYC, Intel Xeon).", "force constants on the learned potential PET-MAD, from which DFT's optimiser starts, 13 runs (175 to 176 atoms): 52 to 208 s each on 8 vCPUs (AMD EPYC, Intel Xeon).", "r²SCAN relaxations of forms, paths and saddles in the DFT code, 14 runs (175 to 176 atoms): 11 to 69 s each on one H100.", "r²SCAN single point, with a search for lower electronic states, in the DFT code, 19 runs (107 to 176 atoms): 34 to 72 s each on one H100.", "PBEsol stresses of the perfect crystal, for its lattice, in the DFT code (1 atoms): 4 s on 16 vCPUs (AMD EPYC).", "PBEsol single point, with a search for lower electronic states, in the DFT code, 5 runs (175 to 176 atoms): 26 to 42 s each on one H100.", "RPBE stresses of the perfect crystal, for its lattice, in the DFT code (1 atoms): 5 s on 16 vCPUs (AMD EPYC).", "RPBE single point, with a search for lower electronic states, in the DFT code, 5 runs (175 to 176 atoms): 28 to 29 s each on one H100.", "r²SCAN single point, with a search for lower electronic states, in the DFT code, 2 runs (108 to 176 atoms): 371 to 789 s each on 16 vCPUs (AMD EPYC).", "PBEsol single point, with a search for lower electronic states, in the DFT code (176 atoms): 521 s on 16 vCPUs (AMD EPYC).", "RPBE single point, with a search for lower electronic states, in the DFT code (176 atoms): 469 s on 16 vCPUs (AMD EPYC).", "r²SCAN relaxations of forms, paths and saddles in the DFT code, 5 runs (107 to 108 atoms): 227 to 389 s each on 8 vCPUs (AMD EPYC 9755).", "PBEsol single point, with a search for lower electronic states, in the DFT code, 4 runs (107 to 108 atoms): 311 to 665 s each on 8 vCPUs (AMD EPYC, AMD EPYC 9755).", "RPBE single point, with a search for lower electronic states, in the DFT code, 4 runs (107 to 108 atoms): 339 to 657 s each on 8 vCPUs (AMD EPYC, AMD EPYC 9755)."]}